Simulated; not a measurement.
{"formula": "Ba5LaO6", "space_group": "C2/m", "property": "optical response and colour of a metal", "method": {"name": "r²SCAN", "program": "dft", "known_error": "In our tests on 21 metals, its reflectance near 633 nm missed the measured one by 4 percentage points in the median, but by 19 to 28 in copper, TiN and AuAl₂, and in an earlier test by 38 in VN."}, "notes": ["The spectrum is that of independent particles, without local fields or spin–orbit coupling. The free electrons' damping isn't calculated, but taken as 0.1 eV. The transitions between bands are smeared by 0.1 eV, and their lifetimes, which would smooth peaks and dips, are left out.", "A reflectance is a flat surface's at normal incidence, and the colour is that of its mirror reflection in daylight. They and ε are means over polarisations. The film is free-standing and has that mean ε, and the sunlight is AM1.5G. The sphere is far smaller than the wavelength, and a value for a range is a mean over photon energy. The dip is the lowest clear local minimum from 390 to 750 nm, and its place is only rough.", "r²SCAN misplaces the f levels of La, so the transitions from or to them are unreliable.", "The lowest plasmon is taken as the first energy at which ε₁ rises through zero with an ε₂ under 2, or under 5 if that zero is sharp. The strongest peak of energy loss can lie far higher."], "structure": {"cell": {"a": 6.696, "b": 11.609, "c": 6.677, "beta": 109.42}, "sites": [["Ba", "2a", 0, 0, 0], ["Ba", "4g", 0, 0.3332, 0], ["Ba", "4h", 0, 0.1669, 0.5], ["La", "2d", 0, 0.5, 0.5], ["O", "4i", 0.2747, 0, 0.7366], ["O", "8j", 0.229, 0.3484, 0.7311]], "relaxed_in": "r²SCAN", "starting_structure": "a guess, made by putting other elements into another crystal's structure, and relaxing or resizing it with learned potentials"}, "values": {"unscreened_plasma_energy_of_free_electrons_eV": 2.7, "least_unscreened_plasma_energy_over_polarisations_eV": 2.43, "polarisation_of_plasmon_and_onset": "in the direction in which the crystal conducts best", "lowest_plasmon_eV": 1.51, "interband_onset_eV": null, "width_of_clear_window_above_plasmon_eV": 3.13, "reflectance_percent": {"450 nm": 8, "550 nm": 5, "633 nm": 2, "650 nm": 2}, "permittivity_at_633_nm": {"ε1": 1.7, "ε2": 0.22}, "dip_in_reflectance": {"wavelength_nm": 710, "reflectance_percent": 1}, "interband_ε2": {"0.5 eV": 6.1, "0.75 eV": 1.2, "1 eV": 0.44, "1.25 eV": 0.25, "1.5 eV": 0.19, "2 eV": 0.11, "3 eV": 0.18, "5 eV": 1.5}, "colour_CIELAB": {"L*": 26, "a*": -5, "b*": -15, "C*": 15}, "sunlight_absorbed_by_an_opaque_piece_percent": 68, "daylight_through_a_10_nm_film_percent": 98, "width_of_hyperbolic_range_eV": 0.0, "absorption_of_a_small_sphere_in_water_um2_per_um3": {"400 to 700 nm": 1.2, "700 to 1350 nm": 28}, "mean_interband_ε2_from_800_to_2500_nm": 1.0}, "ground_state": {"method": "r²SCAN", "program": "dft", "energy_above_hull_meV_per_atom": 8, "magnetic_order": "none"}, "notes_on_the_results": {"notes": ["The free electrons' plasma energy is 2.70 eV (3.1 at 47° from a, 2.6 at 28° from c and 2.4 along b). The plasmon is given for light polarised in the direction in which the crystal conducts best. With the transitions between bands, the lowest plasmon lies at 1.51 eV, where that polarisation's ε₁ rises through zero and ε₂, with the free electrons' part, is 0.31.", "For light polarised in the direction in which the crystal conducts best, the ε₂ of the transitions between bands is already over 1 at 0.3 eV, the lowest energy that is looked at, so no onset is given. But it falls under 1 higher up. Counting only energies below 5 eV, it stays there longest from 0.31 eV, and that stretch ends at 4.65 eV. It stays under 1 from the plasmon up to 4.65 eV, which is a clear window of 3.13 eV.", "Between 0.5 and 5 eV, a small sphere of it in water absorbs with its most prominent peak at 1.11 eV, where its cross-section for each volume is 129 μm² per μm³ and ε is −3.6 + 0.75i for the polarisation that absorbs most. The sphere's plasmon needs ε₁ near −3.5 and a small ε₂.", "From 1.46 eV to 1.51 eV, ε₁ is negative for one polarisation and positive for another. But to count as hyperbolic it has to be larger in size than ε₂ in both, and no such range is 0.05 eV wide. Within that stretch it comes nearest at 1.49 eV, where ε is −0.15 + 0.32i at 54° from c and 0.19 + 0.41i at 34° from a.", "The remaining notes are on the crystal's structure and ground state.", "The ground state's Fermi level lies about 0.7 eV above a gap of about 2.4 eV, with 1 electron between them for every 12 atoms."]}, "run_times": {"this_property": ["r²SCAN single point with independent-particle optics (12 atoms, 294 k-points, 108 empty bands): 76 min on 16 vCPUs (AMD EPYC)."]}}